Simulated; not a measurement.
{"material": "amorphous SiO₂/largely crystalline HfO₂ with an oxide layer of 75% Sm and 25% Ga", "family": "dipole layers between amorphous silica and largely crystalline hafnia", "design": {"dopant": "Sm", "codopant": "Ga", "share": 25}, "added_cations_1e14_per_cm2": {"Ga": 1.81, "Sm": 5.44}, "method": "Learned potentials made this structure. NEP89 quenched the two films, and PET-MAD relaxed them, and then, with every mass set to 25 u, melted the middle of the stack at 5000 K, held it at 3200 K for 4.5 ps, cooled it to 1400 K in 9 ps and then to 100 K, and relaxed it. r²SCAN in our DFT code at 500 eV (PAW, Γ point, dipole correction) then relaxed it for up to 12 steps, towards 0.12 eV/Å. Atoms tagged 0 stayed where the potentials put them, and those tagged 2 moved as one body. The undoped stacks' and crystalline oxides' values were calculated beforehand in our DFT code, with the same PAW files. A threshold shift is the vacuum step of a blank, which is the same stack with a layer of HfO₂, less this stack's. The learned potential is poor for open 4f shells, so it melted Y in place of Sm, and only the DFT relaxation tells the two apart. There Sm is trivalent, with its 4f electrons held in the core, so their levels are left out of the gap.", "check_against_measurements": "This method missed its check: for six elements, differences between mean shifts were 0.32 V off, where 0.25 was allowed and predicting no change gives 0.44. That supports a large change's direction, and not its size. The other quantities are unchecked. No measured shift was compared for Ga. No measured shift was compared for Sm.", "limits": "There is no silicon channel, gate metal or fixed charge, and the layer was put at the interface by hand. The potentials have no explicit long-range electrostatics. PET-MAD's energies favour large dipoles more than r²SCAN's do, so it probably exaggerates differences between layers. The slab's free faces can set its gap. The melt's height is fixed by an assumed volume for each oxide, which the added thickness mostly repeats.", "note": "This is one small glass. Its step scatters from glass to glass by 0.6 to 1.2 V, depending on the layer, so only the mean of many is a prediction. A state's shares are as our DFT code divides it among the atoms, and another division would give other shares.", "caution": "Some of these results are doubtful; see the notes after them.", "zero_of_the_shifts": "The blank only adds HfO₂ to HfO₂, which should shift nothing, yet its vacuum step lies 0.26 ± 0.05 V from that of the stack with no layer, for an unknown cause. So the zero of these shifts is unsure by about that much, and those from the blank were mostly more negative than the measured ones.", "threshold_shift_of_all_cells_V": {"mean": -0.354, "standard_error": 0.072, "cells": 126, "mean_from_the_stack_with_no_layer": -0.102}, "r2SCAN": {"vacuum_step_hafnia_less_silica_eV": -1.539, "slab_gap_eV": 4.281, "highest_filled_state_shares": {"O": 0.94, "Si": 0.0, "Hf": 0.05, "Sm": 0.0, "Ga": 0.0}, "lowest_empty_state_shares": {"O": 0.39, "Si": 0.0, "Hf": 0.61, "Sm": 0.0, "Ga": 0.0}, "threshold_shift_V": -0.291, "largest_force_left_eV_per_angstrom": 0.092, "dopants": {"Ga": {"effective_coordination_number": 4.69, "oxygen_bond_angstrom": 1.908, "share_of_its_oxygens_on_Si": 0.3, "share_of_its_oxygens_on_Hf": 0.6}, "Sm": {"effective_coordination_number": 5.05, "oxygen_bond_angstrom": 2.323, "share_of_its_oxygens_on_Si": 0.48, "share_of_its_oxygens_on_Hf": 0.6}}, "Si_O_Si_bridges": 39, "oxygens_on_one_Si": 18, "O_O_bonds": 0}, "structure_from_the_learned_potentials": {"cell_angstrom": [10.5, 10.5, 29.0], "elements": "O O Si O O Si O O O O Si Si O Si O O Si Si Si O Si O O O Si Si O O O O Si Si O O O O Si O O O O O Si O Si Si O Si O O O O Si O O O O O O O O Si O Si Si Si O O Si O O O O O Hf O O O O O O Hf Hf Hf Hf O Hf Hf O O O O O O O Hf O Hf O O O O O O Hf O Hf Hf O O Hf O Hf O O O O O Hf Hf Hf O O Hf O O O Hf O O O Hf Hf O O Hf O O O O Hf Hf O O O O Sm O O O Ga Sm O O Ga Sm O O O O Sm Sm O Sm", "tags": "10011100110111100111001010010100011010000001010000110001011001111111010121122121211112211111222221211221122211222122111111112222111221221211222211111111111111111111", "positions_angstrom": [[0.874, 2.192, 16.37], [4.109, 6.675, 7.304], [1.584, 4.051, 7.828], [8.111, 10.032, 16.46], [9.242, 9.144, 12.392], [3.236, 5.239, 12.61], [2.352, 7.379, 5.551], [8.678, 5.124, 7.445], [3.283, 2.191, 9.795], [0.851, 2.477, 10.793], [1.629, 8.667, 6.272], [7.848, 9.139, 11.474], [10.001, 6.749, 13.084], [1.576, 8.817, 9.446], [6.52, 3.918, 18.624], [1.655, 8.47, 7.898], [7.398, 9.168, 8.361], [1.717, 9.55, 14.017], [8.249, 0.962, 15.747], [2.91, 8.177, 10.16], [3.836, 0.393, 6.13], [2.869, 3.189, 7.36], [5.711, 2.378, 11.812], [0.127, 3.354, 7.664], [4.533, 8.893, 13.896], [7.943, 5.652, 6.081], [7.91, 9.407, 5.261], [0.293, 8.1, 10.108], [6.96, 10.434, 7.441], [0.359, 8.816, 14.518], [5.672, 6.67, 7.724], [6.789, 10.482, 5.82], [5.194, 10.15, 5.58], [1.962, 10.43, 9.458], [1.626, 0.654, 14.327], [5.534, 3.272, 6.486], [9.571, 8.218, 13.718], [0.074, 8.82, 5.784], [6.182, 8.06, 8.42], [6.534, 6.389, 6.393], [7.602, 4.289, 5.208], [2.514, 9.981, 5.878], [3.943, 3.288, 6.13], [4.532, 0.009, 10.29], [9.007, 8.393, 5.987], [0.476, 1.72, 14.876], [3.984, 0.674, 7.735], [2.973, 6.073, 6.298], [8.116, 2.613, 7.111], [3.692, 1.853, 5.376], [8.98, 2.165, 11.771], [1.821, 4.394, 9.391], [9.042, 3.619, 7.959], [3.614, 4.779, 5.476], [7.008, 1.477, 5.175], [4.685, 0.015, 13.554], [8.846, 6.849, 5.434], [3.113, 3.983, 11.552], [7.545, 7.518, 11.563], [8.65, 8.45, 7.585], [5.913, 5.393, 8.692], [3.437, 0.632, 9.29], [0.27, 3.057, 13.995], [9.886, 3.189, 11.0], [2.224, 3.216, 10.429], [2.874, 8.032, 11.741], [6.875, 10.18, 12.153], [2.376, 6.511, 12.042], [7.038, 2.917, 5.945], [7.934, 9.496, 9.861], [1.665, 5.462, 7.05], [9.562, 0.926, 14.78], [0.408, 6.058, 23.818], [6.575, 8.459, 18.495], [2.534, 4.172, 19.629], [8.048, 7.799, 21.809], [5.327, 0.803, 22.004], [6.779, 6.153, 19.893], [8.092, 2.547, 23.764], [4.138, 9.667, 20.135], [0.402, 2.558, 23.823], [5.108, 2.478, 18.472], [8.098, 7.722, 19.599], [7.216, 4.105, 16.499], [2.584, 7.952, 19.624], [0.4, 9.56, 23.825], [6.8, 4.298, 23.391], [10.36, 6.098, 17.622], [1.252, 7.135, 18.482], [6.44, 0.979, 18.941], [3.088, 8.964, 14.729], [8.929, 4.474, 17.828], [8.048, 4.296, 21.806], [8.092, 9.544, 23.77], [5.327, 4.303, 22.001], [1.55, 7.809, 23.396], [0.077, 0.806, 22.007], [2.63, 0.705, 19.698], [2.798, 7.814, 21.809], [3.861, 4.197, 18.199], [8.933, 9.47, 20.195], [8.048, 0.795, 21.811], [5.327, 7.806, 22.003], [9.013, 2.69, 20.082], [8.052, 4.549, 19.746], [0.075, 7.808, 22.009], [4.212, 2.554, 22.29], [6.798, 7.799, 23.394], [3.957, 2.533, 20.19], [9.368, 6.086, 20.087], [1.548, 0.808, 23.399], [8.097, 6.043, 23.764], [9.463, 2.553, 22.293], [3.878, 0.828, 17.973], [5.651, 2.552, 23.818], [2.843, 9.56, 23.769], [1.912, 9.155, 12.443], [1.525, 9.65, 19.671], [10.36, 2.677, 17.993], [0.463, 5.007, 13.899], [7.114, 8.304, 16.369], [6.955, 1.281, 14.792], [6.522, 6.075, 16.641], [8.295, 0.775, 19.618], [2.798, 4.306, 21.805], [2.848, 6.058, 23.759], [2.846, 2.561, 23.767], [9.465, 6.052, 22.292], [0.11, 5.635, 15.713], [7.496, 4.434, 14.57], [0.869, 4.522, 18.548], [9.461, 9.555, 22.296], [6.797, 0.798, 23.396], [3.555, 6.024, 20.128], [5.654, 6.052, 23.815], [4.215, 6.055, 22.287], [5.55, 2.836, 16.487], [0.077, 4.303, 22.007], [9.766, 0.86, 18.39], [1.469, 2.306, 19.366], [1.553, 4.306, 23.394], [4.211, 9.556, 22.294], [5.65, 9.551, 23.822], [2.798, 0.812, 21.812], [2.434, 4.908, 13.953], [8.439, 2.329, 16.664], [7.474, 2.741, 13.06], [5.705, 8.034, 14.595], [4.826, 5.462, 12.593], [3.965, 7.975, 18.196], [5.02, 9.587, 18.389], [4.883, 0.934, 15.587], [5.511, 9.688, 16.556], [4.33, 8.196, 12.434], [5.348, 0.58, 11.791], [6.791, 6.275, 13.394], [10.265, 4.616, 11.752], [7.318, 4.772, 11.824], [8.292, 7.845, 14.647], [8.791, 7.423, 17.691], [5.141, 6.112, 18.426], [9.51, 6.56, 10.924], [9.044, 3.633, 9.598], [5.634, 4.352, 10.662]]}, "structure_after_r2SCAN": {"cell_angstrom": [10.5, 10.5, 29.0], "elements": "O O Si O O Si O O O O Si Si O Si O O Si Si Si O Si O O O Si Si O O O O Si Si O O O O Si O O O O O Si O Si Si O Si O O O O Si O O O O O O O O Si O Si Si Si O O Si O O O O O Hf O O O O O O Hf Hf Hf Hf O Hf Hf O O O O O O O Hf O Hf O O O O O O Hf O Hf Hf O O Hf O Hf O O O O O Hf Hf Hf O O Hf O O O Hf O O O Hf Hf O O Hf O O O O Hf Hf O O O O Sm O O O Ga Sm O O Ga Sm O O O O Sm Sm O Sm", "tags": "10011100110111100111001010010100011010000001010000110001011001111111010121122121211112211111222221211221122211222122111111112222111221221211222211111111111111111111", "positions_angstrom": [[0.362, 2.395, 16.294], [4.109, 6.675, 7.304], [1.584, 4.051, 7.828], [7.7, 10.34, 16.501], [9.083, 9.33, 12.416], [3.02, 5.183, 12.749], [2.352, 7.379, 5.551], [8.678, 5.124, 7.445], [3.193, 2.142, 9.823], [0.771, 2.506, 10.785], [1.629, 8.667, 6.272], [7.73, 9.317, 11.468], [9.644, 6.851, 13.034], [1.4, 8.77, 9.442], [5.974, 4.208, 18.497], [1.655, 8.47, 7.898], [7.398, 9.168, 8.361], [1.344, 9.73, 13.986], [7.733, 1.235, 15.732], [2.608, 8.013, 10.277], [3.836, 0.393, 6.13], [2.869, 3.189, 7.36], [5.58, 2.48, 11.759], [0.127, 3.354, 7.664], [4.194, 9.134, 13.831], [7.943, 5.652, 6.081], [7.91, 9.407, 5.261], [0.044, 8.118, 10.01], [6.96, 10.434, 7.441], [0.071, 8.911, 14.56], [5.672, 6.67, 7.724], [6.789, 10.482, 5.82], [5.194, 10.15, 5.58], [1.9, 10.369, 9.468], [1.12, 0.844, 14.224], [5.534, 3.272, 6.486], [9.304, 8.333, 13.694], [0.074, 8.82, 5.784], [6.182, 8.06, 8.42], [6.534, 6.389, 6.393], [7.602, 4.289, 5.208], [2.514, 9.981, 5.878], [3.943, 3.288, 6.13], [4.473, -0.042, 10.237], [9.007, 8.393, 5.987], [-0.017, 1.926, 14.799], [3.984, 0.674, 7.735], [2.973, 6.073, 6.298], [8.116, 2.613, 7.111], [3.692, 1.853, 5.376], [8.881, 2.156, 11.626], [1.837, 4.394, 9.384], [9.042, 3.619, 7.959], [3.614, 4.779, 5.476], [7.008, 1.477, 5.175], [4.365, 0.188, 13.33], [8.846, 6.849, 5.434], [2.965, 4.005, 11.593], [7.312, 7.732, 11.584], [8.65, 8.45, 7.585], [5.913, 5.393, 8.692], [3.362, 0.588, 9.269], [-0.232, 3.273, 13.933], [9.815, 3.223, 10.971], [2.159, 3.204, 10.433], [2.495, 7.991, 11.86], [6.786, 10.409, 12.118], [2.032, 6.479, 12.352], [7.038, 2.917, 5.945], [7.882, 9.577, 9.846], [1.665, 5.462, 7.05], [9.014, 1.22, 14.694], [-0.237, 6.474, 23.631], [5.99, 8.745, 18.299], [1.962, 4.57, 19.449], [7.403, 8.215, 21.622], [4.682, 1.22, 21.818], [6.215, 6.513, 19.689], [7.447, 2.963, 23.577], [3.549, 10.09, 19.957], [-0.243, 2.974, 23.636], [4.501, 2.864, 18.266], [7.529, 8.086, 19.425], [6.717, 4.391, 16.366], [2.007, 8.366, 19.414], [-0.244, 9.976, 23.638], [6.155, 4.714, 23.204], [9.852, 6.444, 17.402], [0.716, 7.512, 18.253], [5.794, 1.248, 18.736], [2.776, 9.328, 14.704], [8.393, 4.842, 17.654], [7.403, 4.712, 21.619], [7.447, 9.96, 23.583], [4.682, 4.719, 21.814], [0.905, 8.225, 23.208], [-0.568, 1.222, 21.82], [2.032, 1.091, 19.504], [2.153, 8.231, 21.622], [3.261, 4.557, 17.99], [8.278, 9.872, 20.015], [7.403, 1.211, 21.624], [4.682, 8.223, 21.816], [8.406, 3.076, 19.912], [7.496, 4.933, 19.562], [-0.57, 8.224, 21.822], [3.567, 2.97, 22.103], [6.153, 8.215, 23.207], [3.373, 2.942, 20.002], [8.792, 6.481, 19.933], [0.903, 1.224, 23.212], [7.452, 6.459, 23.577], [8.818, 2.969, 22.106], [3.266, 1.231, 17.771], [5.006, 2.968, 23.631], [2.198, 9.976, 23.582], [1.547, 9.185, 12.454], [0.931, 10.041, 19.499], [9.816, 3.017, 17.875], [0.254, 5.183, 13.792], [6.679, 8.659, 16.249], [6.46, 1.519, 14.768], [6.062, 6.34, 16.366], [7.686, 1.165, 19.425], [2.154, 4.722, 21.618], [2.203, 6.474, 23.572], [2.201, 2.978, 23.58], [8.82, 6.468, 22.105], [-0.182, 5.883, 15.566], [7.295, 4.59, 14.516], [0.297, 4.898, 18.385], [8.816, 9.971, 22.109], [6.152, 1.214, 23.209], [2.952, 6.437, 19.931], [5.01, 6.468, 23.628], [3.57, 6.471, 22.1], [5.01, 3.211, 16.312], [-0.568, 4.719, 21.82], [9.28, 1.216, 18.358], [0.892, 2.718, 19.254], [0.908, 4.722, 23.206], [3.566, 9.972, 22.107], [5.005, 9.968, 23.635], [2.153, 1.228, 21.625], [2.209, 4.685, 14.037], [7.921, 2.593, 16.653], [7.421, 2.802, 13.039], [5.398, 8.361, 14.555], [4.581, 5.514, 12.721], [3.38, 8.461, 17.993], [4.518, 10.044, 18.217], [4.232, 1.299, 15.368], [5.053, 10.099, 16.399], [3.954, 8.217, 12.516], [5.221, 0.694, 11.693], [6.563, 6.484, 13.453], [10.134, 4.666, 11.713], [7.213, 4.981, 11.742], [8.003, 8.098, 14.63], [8.253, 7.745, 17.538], [4.564, 6.525, 18.16], [9.08, 6.485, 10.757], [9.024, 3.738, 9.578], [5.416, 4.452, 10.666]]}, "notes_on_the_results": {"known_limit": "Where our DFT code holds a lanthanide's 4f shell in the core, it uses pslibrary's PAW files with an added f projector. That projector was set by agreement with VASP, so a repeat in VASP isn't wholly independent. "}, "run_times": ["melt and quench of 2 cells with the learned potential PET-MAD, 64 runs (164 atoms): 3,313 to 5,301 s each on 4 vCPUs (AMD EPYC, Intel Xeon).", "r²SCAN relaxation in our DFT code, 128 runs (164 atoms): 157 to 1,051 s each on 16 vCPUs (AMD EPYC, Intel Xeon).", "HSE06 single point in our DFT code, 4 runs (164 atoms): 526 to 1,251 s each on 16 vCPUs (AMD EPYC, Intel Xeon)."]}